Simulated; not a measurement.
{"formula": "Dy2OS2", "space_group": "P2_1/c", "property": "point defect", "of": {"defect": "N on O's site"}, "method": {"name": "r²SCAN supercell at one k-point, searched from several starting structures in PBEsol, corrected for its size, and set against HSE06's band edges", "program": "VASP 6.6.1, with our DFT code for the band edges and the permittivity, and pydefect 0.10.1 for the correction", "known_error": "Twenty-four acceptors' levels were 0.26 eV from measured ones on average, and mostly too deep; formation energies were 0.5 eV off for Schottky and Frenkel pairs, nearly all in halides, and a like calculation of neutral oxygen vacancies was 0.8 eV off."}, "notes": ["Charges from +3 to −1 were calculated, in a supercell of 60 atoms whose images lie 9.7 Å apart. There, at one mean-value k-point, away from Γ, VASP relaxed 18 defect structures with PBEsol, and then, with r²SCAN, the best at each charge that the defect held. A relaxation stops, often at its first step in the second functional, once it is predicted to gain under 4 meV more in the first or 8 meV in the second, and that gain is counted. One that runs out of steps may have up to 50 meV left. The size correction (after Kumagai and Oba) uses a static permittivity of 15.8 to 16.8 by axis.", "Aligned by the mean electrostatic potential, HSE06's valence-band top lies 0.41 eV below r²SCAN's, and its conduction-band bottom 0.18 eV above r²SCAN's, whose gap is 2.96 eV with the supercell's settings. The 4f electrons of Dy are held in the core, so any band edge, level or trapping that they would bring is left out. Unless it is said below, a deep level stays put while those edges move, so its depth changes by that edge's shift.", "The remaining notes are on the crystal's structure and ground state.", "Dy is calculated as trivalent, with its 4f electrons held in the core, so their moment and levels are left out. Its PAW file is pslibrary's, regenerated with an added f projector that was set by agreement with VASP.", "The gap in r²SCAN is usually too narrow, but the 4f levels that are left out, above all Pr's and Tb's, can really lie inside a wide gap, and make the real one narrower still."], "caution": "Some of these results are doubtful; see the notes after them.", "structure": {"cell": {"a": 8.256, "b": 6.879, "c": 6.849, "beta": 99.44}, "sites": [["Dy", "4e", 0.0763, 0.1434, 0.3218], ["Dy", "4e", 0.3613, 0.5539, 0.2497], ["O", "4e", 0.1166, 0.0871, 0.6498], ["S", "4e", 0.1801, 0.6344, 0.5754], ["S", "4e", 0.4236, 0.2229, 0.4697]], "relaxed_in": "r²SCAN", "starting_structure": "a measured one from the Crystallography Open Database"}, "values": {"host_band_gap_eV": 3.54, "stable_charges": [3, 2, 1, -1], "transition_levels": [{"charges": "+3/+2", "above_valence_band_eV": 0.13, "below_conduction_band_eV": 3.41}, {"charges": "+2/+1", "above_valence_band_eV": 0.36, "below_conduction_band_eV": 3.18}, {"charges": "+1/-1", "above_valence_band_eV": 0.87, "below_conduction_band_eV": 2.68}], "formation_energy_with_fermi_level_at_valence_band_top_eV": {"+3": 0.23, "+2": 0.35, "+1": 0.72, "-1": 2.45}, "formation_energy_with_fermi_level_in_mid_gap_eV": 0.68, "growth_for_these_energies": {"favours_the_defect": "most", "chemical_potentials_from_elements_at_0_K_eV": {"N": -1.03, "O": -4.81}, "in_equilibrium_with": ["the phases into which the crystal would decompose, in its place", "N₂ gas at 1000 K and 1 bar", "solid Dy₂O₂S from the Materials Project", "solid Dy₂S₃ (structure by analogy)", "solid Dy₄N₂S₃ (structure by analogy)"]}, "unpaired_electrons": {"+3": 0, "+2": 1, "+1": 0, "-1": 0}}, "ground_state": {"method": "r²SCAN", "program": "our DFT code", "energy_above_hull_meV_per_atom": 9, "magnetic_order_without_4f_moments": "none"}, "notes_on_the_results": {"notes": ["The level (+1/−1) takes more than one electron at once (negative U), and there the charge 0 lies 0.21 eV higher with its hole self-trapped (and its self-interaction taken out).", "At a charge of −1, it has 4 Dy at 2.18 to 2.23 Å, where O had 4 Dy at 2.24 to 2.28 Å. At a charge of +1, it has 1 S at 1.77 Å and 3 Dy at 2.24 to 2.38 Å, where O had 4 Dy at 2.24 to 2.28 Å (of which 1 Dy is now 3.41 Å away), and lies 1.0 Å off the site. At a charge of +2, with one unpaired electron and 69% of the atoms' spin on one N and one S, it has 1 S at 1.67 Å and 2 Dy at 2.31 to 2.35 Å, where O had 4 Dy at 2.24 to 2.28 Å (of which 2 Dy are now 2.53 to 3.42 Å away), and lies 1.0 Å off the site. At a charge of +3, it has 1 S at 1.64 Å and 2 Dy at 2.31 to 2.34 Å, where O had 4 Dy at 2.24 to 2.28 Å (of which 2 Dy are now 2.51 to 3.57 Å away), and lies 1.1 Å off the site, and one S atom has moved 1.4 Å off its site, and two S have formed a bond of 2.18 Å.", "These energies put the crystal 9 meV per atom above its competing phases of other formulas, which is within the functional's error, so it is taken as level with them, which narrows the chemical potentials' range or fixes them.", "The following capture's numbers are only for information, and aren't settled, since one of its two states is never stable. At a charge of 0 the defect can capture an electron from the conduction-band bottom, which frees 2.89 eV. The atoms then move, by 3.1 amu^½ Å in mass-weighted distance, and give 0.68 eV to phonons, so the emission peaks at 2.20 eV. Of that relaxation, 0.20 eV is the correction for the cell's size, mostly for the ions' polarisation beyond it. The motion and its forces are only those within the cell. By the forces that set off that motion, the phonons' mean energy is 33 meV, and so the Huang–Rhys factor is 21. That makes the band 0.35 eV wide at half its height in the cold, and 0.47 eV at 300 K. The two states' parabolas cross 1.8 eV up, which is the classical barrier to capture without light. Any error in HSE06's gap passes into these energies. This capture is at the level (0/−1), 0.65 eV above the valence-band top and 2.89 eV below the conduction-band bottom. That isn't among the levels above, since the state at a charge of 0 misses being stable by 0.21 eV where it comes nearest. In that state the hole traps itself. 40% of its orbital is on one N, with 16% on one Dy and 14% on one S nearby. The N's 4 bonds to Dy, of 2.18 to 2.23 Å, lengthen by between 0.05 and 0.11 Å.", "That near the valence-band top, and at so high a charge, (+3/+2) may not lie in the gap at all, given the error of the correction for the cell's size.", "With the Fermi level at the valence-band top, the formation energy is 1.80 eV at a charge of 0. By these runs that charge is never stable.", "N₂ and O₂ are taken as no richer than at 1000 K and 1 bar, and all else is at 0 K. With the Fermi level less than 1.09 eV below the conduction-band bottom its energy is below zero, so it would form until it had pushed the Fermi level back.", "The level (+3/+2) lies inside r²SCAN's own valence band, and would leave the gap if it moved with that edge to HSE06's. The level (+2/+1) lies inside r²SCAN's own valence band, and would leave the gap if it moved with that edge to HSE06's. The charge +2 is stable by only 0.12 eV, which is within this method's error, so it may not be stable at all. Only the nearest neighbours are listed, so longer bonds may be left out. HSE06 often makes so wide a gap too narrow, by a few tenths of an eV or, in the widest, by over 2 eV, so levels may lie further from one edge or both than is given, and one just inside the true gap may be missed. The edges' error also passes into the formation energies of charged states, and of those with a shallow or localised carrier."]}, "run_times": {"this_property": ["Our DFT code, r²SCAN single point (20 atoms, 30 k-points): 12 s on 4 vCPUs (AMD EPYC).", "Our DFT code, HSE06 single point with band energies (20 atoms, 30 k-points, bands at 1 k-point): 2.5 min on 16 vCPUs (AMD EPYC).", "Our DFT code, r²SCAN single point with band energies (20 atoms, 54 k-points, bands at 4 k-points): 19 s on 4 vCPUs (AMD EPYC).", "Our DFT code, r²SCAN DFPT Γ-point phonons, permittivity and Born charges with their ground state (20 atoms, 30 k-points, 288-point k-mesh for the field's response in a reduced basis): 11 min on 16 vCPUs (AMD EPYC).", "pydefect, finite-size charge corrections, 25 runs: 2 to 5 s each on 4 vCPUs, summing to 67 s.", "Its runs, timed or not, include those on the perfect crystal, and any on an element, but not those behind its hull of competing phases."]}}